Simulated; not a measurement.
{"formula": "Hf2TlC", "space_group": "P6_3/mmc", "property": "phonon spectrum", "method": {"name": "harmonic phonons by finite displacements in r²SCAN", "program": "The DFT code for the forces and phonopy 4.13 for the interpolation, with our own scripts for the force constants and sums", "known_error": "In our tests on crystals that r²SCAN makes metals without moments, the entropy at 298 K was typically 2% from the measured one and at worst 13% too low (13 crystals), the highest optical frequency at Γ, without any longitudinal shift, typically 4% and at worst 14% (14), and the zone's boundary wasn't tested."}, "notes": ["The force constants are from frozen waves at 8 distinct wavevectors, on a superlattice that is at least 13 Å across.", "The electrons are smeared by 0.15 eV, which weakens any anomaly that comes from the Fermi surface.", "The sums over the modes are given whether or not the crystal survives to each temperature, and leave out anharmonicity, thermal expansion and the electrons' part.", "The k-points can move a metal's low modes far: in our tests a denser mesh raised one by half in one metal, and made a large imaginary one real in another.", "An instability that the Fermi surface causes between the calculated wavevectors could be missed, as could a weak one to a uniform strain.", "The Debye temperature is that of a Debye spectrum with the same mean frequency, and can lie far from the usual one, which rests on the sound waves.", "The dispersion's lines are in the reciprocal axes of the conventional cell, and run from Γ up to the wave that doubles the primitive cell. A point with * is interpolated, which is least sure for the lowest branches, and can make a real mode imaginary.", "The vibrations are calculated without spin–orbit coupling, which can shift them with such heavy atoms."], "values": {"has_imaginary_modes": false, "highest_frequency_cm-1": 617, "optical_frequencies_at_gamma_cm-1": [43, 43, 47, 47, 58, 58, 82, 97, 133, 133, 134, 134, 134, 193, 203, 522, 537, 596, 596, 597, 597], "frequencies_at_zone_boundary_cm-1": {"A": [26, 26, 26, 26, 48, 48, 55, 55, 55, 55, 121, 121, 134, 134, 134, 134, 199, 199, 531, 531, 596, 596, 596, 596], "M": [56, 56, 90, 91, 93, 99, 128, 130, 131, 138, 138, 139, 140, 141, 168, 170, 180, 184, 518, 521, 601, 602, 607, 610], "L": [56, 56, 90, 90, 96, 96, 130, 130, 134, 134, 139, 139, 140, 140, 169, 169, 182, 182, 520, 520, 602, 602, 608, 608]}, "dispersion_cm-1": {"(ζ, 0, 0)": {"ζ = 0": [0, 0, 0, 43, 43, 47, 47, 58, 58, 82, 97, 133, 133, 134, 134, 134, 193, 203, 522, 537, 596, 596, 597, 597], "ζ = 1/8*": [35, 37, 49, 53, 56, 61, 67, 73, 81, 87, 103, 122, 135, 135, 142, 148, 190, 199, 526, 537, 593, 593, 599, 600], "ζ = 1/4": [52, 54, 68, 71, 80, 91, 92, 94, 104, 115, 124, 129, 137, 139, 158, 163, 183, 189, 530, 533, 590, 591, 605, 605], "ζ = 3/8*": [55, 57, 84, 90, 91, 96, 117, 119, 122, 122, 139, 140, 141, 143, 169, 170, 179, 183, 524, 525, 596, 598, 607, 609], "ζ = 1/2": [56, 56, 90, 91, 93, 99, 128, 130, 131, 138, 138, 139, 140, 141, 168, 170, 180, 184, 518, 521, 601, 602, 607, 610]}, "(ζ, ζ, 0)": {"ζ = 0": [0, 0, 0, 43, 43, 47, 47, 58, 58, 82, 97, 133, 133, 134, 134, 134, 193, 203, 522, 537, 596, 596, 597, 597], "ζ = 1/6*": [58, 61, 73, 80, 82, 92, 102, 103, 109, 113, 130, 135, 145, 146, 159, 164, 181, 186, 529, 531, 593, 594, 606, 608], "ζ = 1/4": [70, 72, 86, 86, 96, 96, 123, 125, 128, 129, 137, 143, 162, 163, 164, 168, 177, 178, 523, 523, 607, 608, 612, 614], "ζ = 1/3*": [80, 80, 85, 85, 96, 96, 135, 136, 136, 136, 139, 139, 164, 164, 167, 167, 178, 179, 520, 520, 616, 616, 617, 617], "ζ = 1/2": [56, 56, 90, 91, 93, 99, 128, 130, 131, 138, 138, 139, 140, 141, 168, 170, 180, 184, 518, 521, 601, 602, 607, 610]}, "(0, 0, ζ)": {"ζ = 0": [0, 0, 0, 43, 43, 47, 47, 58, 58, 82, 97, 133, 133, 134, 134, 134, 193, 203, 522, 537, 596, 596, 597, 597], "ζ = 1/8*": [7, 7, 12, 41, 41, 49, 49, 58, 58, 77, 101, 133, 133, 133, 134, 134, 194, 203, 523, 537, 596, 596, 597, 597], "ζ = 1/4*": [13, 13, 25, 36, 36, 51, 51, 58, 58, 68, 108, 130, 133, 133, 134, 134, 195, 202, 525, 536, 596, 596, 597, 597], "ζ = 3/8*": [20, 20, 31, 31, 36, 54, 54, 57, 57, 58, 115, 126, 133, 133, 134, 134, 197, 201, 528, 533, 596, 596, 596, 596], "ζ = 1/2": [26, 26, 26, 26, 48, 48, 55, 55, 55, 55, 121, 121, 134, 134, 134, 134, 199, 199, 531, 531, 596, 596, 596, 596]}}, "density_of_states": {"bin_width_cm-1": 40, "percent_of_modes": [1, 14, 21, 24, 16, 0, 0, 0, 0, 0, 0, 0, 0, 8, 5, 11]}, "mean_frequency_cm-1": 234, "mean_frequency_by_element_cm-1": {"Hf": 142, "Tl": 82, "C": 570}, "debye_temperature_of_the_mean_frequency_K": 450, "widest_gap_cm-1": 315, "branch_groups": [{"branches": 16, "range_cm-1": [0, 170], "kinetic_energy_percent": {"Hf": 62, "Tl": 37}}, {"branches": 2, "range_cm-1": [177, 203], "kinetic_energy_percent": {"Hf": 98}}, {"branches": 2, "range_cm-1": [518, 537], "kinetic_energy_percent": {"C": 98}}, {"branches": 4, "range_cm-1": [590, 617], "kinetic_energy_percent": {"C": 98}}], "zero_point_energy_meV_per_atom": 43.6, "vibrational_free_energy_meV_per_atom": {"50 K": 43, "100 K": 39, "200 K": 20, "298 K": -9, "600 K": -137, "1000 K": -364}, "vibrational_entropy_J_per_K_mol_atoms": {"50 K": 4.1, "100 K": 12.1, "200 K": 23.9, "298 K": 32.1, "600 K": 48.1, "1000 K": 60.5}, "isochoric_heat_capacity_J_per_K_mol_atoms": {"50 K": 8.1, "100 K": 14.6, "200 K": 19.2, "298 K": 21.5, "600 K": 23.9, "1000 K": 24.5}, "isochoric_specific_heat_at_298_K_J_per_g_K": 0.15, "mean_on_site_force_constant_N_per_m": {"Hf": 241, "Tl": 89, "C": 234}, "rms_displacement_along_one_axis_at_298_K_Å": {"Hf": 0.055, "Tl": 0.082, "C": 0.065}, "rms_displacement_along_one_axis_at_0_K_Å": {"Hf": 0.027, "Tl": 0.033, "C": 0.051}, "rms_displacement_by_axis_at_298_K_Å": {"Hf": {"c": 0.055, "perpendicular to c": 0.056}, "Tl": {"c": 0.065, "perpendicular to c": 0.09}, "C": {"c": 0.07, "perpendicular to c": 0.062}}}, "structure": {"cell": {"a": 3.334, "c": 14.75}, "sites": [["Hf", "4f", "1/3", "2/3", 0.5818], ["Tl", "2c", "1/3", "2/3", 0.25], ["C", "2a", 0, 0, 0]], "relaxed_in": "r²SCAN", "starting_structure": "a calculated one from the Materials Project"}, "ground_state": {"method": "r²SCAN", "program": "dft", "energy_above_hull_meV_per_atom": 0, "magnetic_order": "none"}, "notes_on_the_results": {"notes": ["The zone's boundary is listed only where a wave doubles the cell. The softest mode there has 61% of its kinetic energy on Hf and 37% on Tl, and moves the atoms mostly perpendicular to c."]}, "run_times": {"this_property": ["r²SCAN single point (8 atoms, 1,024 k-points): 32 s on 4 vCPUs (Intel Xeon).", "r²SCAN single point, 32 runs: from 54 s (16 atoms, 512 k-points) to 9.8 min (32 atoms, 256 k-points) on 16 vCPUs, summing to 1.9 h.", "phonopy, phonon spectrum and thermal properties from given force constants (8 atoms): 2 s on 4 vCPUs (AMD EPYC).", "phonopy, phonon density of states from given force constants (8 atoms): 2 s on 4 vCPUs (AMD EPYC).", "phonopy, phonon dispersion from given force constants (8 atoms): 2 s on 4 vCPUs (AMD EPYC).", "Together these used 31 vCPU-hours."]}}